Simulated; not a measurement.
{"material": "amorphous Si₈₁N₁₂O₇ at 2.475 g/cm³", "family": "covalent amorphous films", "design": {"base": "Si", "second": "O", "second_percent": 7, "third": "N", "third_percent": 12, "fourth": null, "fourth_percent": 0, "packing": 101}, "nominal_atomic_percent": {"N": 12.0, "O": 7.0, "Si": 81.0}, "method": "One cell of this glass, which learned potentials quenched from the melt and DFT then relaxed. One cell's values scatter about the glass's. Springs hindered gas molecules from forming while it was hot, and where there is Si they also hinder any O from bonding to C or H. The density is an input. So fast a quench leaves far more dangling bonds than a real film has, and the composition may really crystallise or unmix. VASP then calculated the cells in r²SCAN+rVV10 at one k-point, without spin. A cell counts as relaxed if no force is over 0.15 eV/Å. A learned potential proposes how the ions follow a strain or a field, and directions in which it slides are pinned. That can leave one cell's modulus a fifth too high. The moduli are Voigt's averages, an upper bound. Neighbours are counted within 0.4 Å of the sum of their covalent radii but not across four-membered rings, and their means are over the atoms other than hydrogen. The mean bond length averages each kind of bond's median, and leaves out bonds to hydrogen. The formation energy is from the elements' crystals and molecules, whose runs had their own cutoff and k-meshes, with no correction. The electrons' responses are plain r²SCAN's. The spectrum is of independent electrons on a finer mesh, with the empty bands raised by HSE06's shift. The index is at 633 nm, from ε∞ in a finite field, with that spectrum's dispersion. A defect's absorption can pull a cell's index below √ε∞.", "check_against_measurements": {"summary": "Against measurements on deposited films, at their measured densities, this method's mean error, and its root-mean-square error in a change, were: Young's modulus 15% high and 31% (9 cases, and 4 with no value); index 31% high and 76% (10 cases, and 7 with no value); dielectric constant κ 4% low and 23% (13 cases, and 1 with no value). Over amorphous materials of all sorts, they were 1% high and 2% for 50 bond lengths, and 1% high and 13% for 53 coordination numbers. The index did no better than predicting no change. No formation energy or thermal conductivity was compared.", "properties": {"Young's modulus": {"bar": "missed, with an error in a change of 31%, against a bar of 22% and 143% for predicting no change", "least_change_taken_as_resolved": "37%"}, "dielectric constant κ": {"bar": "missed, with an error in a change of 23%, against a bar of 15% and 40% for predicting no change", "least_change_taken_as_resolved": "27%"}, "mean bond length": {"bar": "missed, with an error in a change of 2.7% among films, against a bar of 2% and 22% for predicting no change", "least_change_taken_as_resolved": "4%"}, "mean coordination number": {"bar": "missed, with an error in a change of 13% (15% among films), against a bar of 10% and 69% for predicting no change", "least_change_taken_as_resolved": "17%"}}, "failed": {"refractive index": "an error in a change of 76%, against a bar of 3.5% and 18% for predicting no change"}}, "atoms_in_the_cell": {"N": 12, "O": 7, "Si": 81}, "density_g_per_cm3": 2.475, "youngs_modulus_gpa": 135.099, "mean_coordination": 3.78, "mean_bond_length_angstrom": 2.187, "formation_energy_ev_per_atom": -0.251, "pressure_gpa": 0.778, "bulk_modulus_gpa": 87.769, "shear_modulus_gpa": 54.324, "failures": [], "structure_from_the_learned_potential": {"cubic_cell_side_angstrom": 11.968, "positions_angstrom": {"N": [[4.239, 2.047, 8.939], [1.755, 3.072, 8.157], [7.958, 3.864, 3.345], [7.71, 3.943, 6.201], [8.644, 6.595, 6.501], [11.248, 6.531, 5.118], [5.329, 7.194, 2.285], [9.447, 6.132, 3.092], [5.896, 5.955, 7.018], [10.18, 4.291, 5.259], [7.829, 9.5, 7.064], [6.798, 6.098, 4.435]], "O": [[2.617, 10.907, 3.337], [1.939, 1.327, 2.709], [4.369, 1.023, 1.712], [0.361, 11.301, 1.881], [3.485, 3.387, 2.578], [0.54, 0.086, 4.456], [2.486, 2.299, 0.397]], "Si": [[9.633, 9.198, 4.44], [8.416, 11.096, 7.519], [4.669, 4.702, 7.134], [2.691, 3.955, 3.941], [3.114, 2.104, 7.568], [8.187, 11.24, 9.972], [10.238, 2.203, 8.068], [2.341, 9.817, 6.584], [8.874, 11.066, 1.56], [5.514, 11.801, 1.63], [7.465, 0.962, 1.043], [1.236, 2.619, 9.78], [5.305, 9.33, 4.709], [4.131, 2.936, 5.602], [2.257, 3.741, 11.556], [11.753, 8.16, 4.799], [1.267, 8.868, 11.544], [11.423, 0.214, 8.864], [4.989, 3.602, 9.195], [7.973, 2.767, 7.526], [9.532, 1.354, 4.022], [11.1, 9.056, 10.606], [3.136, 7.9, 7.754], [7.936, 8.86, 0.983], [10.935, 8.266, 8.296], [4.558, 6.901, 11.051], [1.134, 5.258, 1.005], [10.863, 3.071, 10.117], [11.405, 3.133, 6.177], [10.207, 5.835, 6.341], [8.529, 11.212, 3.822], [6.954, 1.123, 10.706], [6.09, 9.425, 6.911], [2.883, 8.218, 10.007], [9.383, 7.818, 2.566], [2.73, 5.885, 6.671], [7.859, 4.249, 11.568], [9.019, 8.322, 6.638], [1.732, 0.215, 9.599], [10.749, 2.216, 2.11], [6.154, 11.272, 3.787], [7.802, 5.567, 3.094], [7.205, 3.173, 9.644], [6.806, 2.72, 2.661], [6.605, 6.436, 1.326], [1.765, 7.879, 3.591], [5.397, 7.062, 3.997], [10.348, 5.311, 9.917], [0.117, 9.428, 6.713], [5.468, 7.446, 7.833], [8.656, 3.362, 4.847], [9.837, 7.672, 0.075], [1.337, 11.849, 3.072], [10.715, 11.275, 6.886], [5.934, 4.215, 0.922], [4.796, 0.6, 9.809], [2.935, 11.776, 7.598], [3.011, 9.661, 4.359], [4.79, 10.096, 0.234], [11.0, 0.023, 1.109], [11.545, 6.003, 8.184], [6.904, 0.84, 6.727], [10.999, 5.601, 0.147], [9.944, 3.471, 0.313], [4.339, 4.6, 11.187], [6.484, 7.502, 9.924], [10.811, 5.382, 3.899], [3.172, 6.201, 4.432], [0.452, 3.974, 2.894], [5.268, 11.442, 7.829], [7.257, 5.649, 6.058], [5.864, 1.494, 4.661], [6.777, 9.552, 10.974], [1.947, 7.483, 1.329], [3.118, 1.99, 1.837], [1.06, 4.406, 7.264], [11.368, 0.908, 5.324], [10.445, 11.321, 10.789], [2.895, 10.496, 10.853], [4.26, 7.918, 1.137], [8.375, 6.34, 10.706]]}}, "structure_relaxed_by_dft": {"cubic_cell_side_angstrom": 11.968, "positions_angstrom": {"N": [[4.158, 2.034, 8.999], [1.728, 3.107, 8.188], [7.98, 3.867, 3.302], [7.709, 3.93, 6.172], [8.621, 6.595, 6.467], [11.243, 6.53, 5.129], [5.329, 7.144, 2.28], [9.48, 6.147, 3.089], [5.872, 5.94, 7.004], [10.177, 4.287, 5.255], [7.789, 9.502, 7.02], [6.796, 6.087, 4.409]], "O": [[2.606, 10.911, 3.315], [1.9, 1.297, 2.547], [4.399, 0.945, 1.785], [0.298, 11.249, 1.912], [3.506, 3.333, 2.58], [0.594, 0.162, 4.449], [2.701, 2.282, 0.31]], "Si": [[9.704, 9.219, 4.465], [8.406, 11.091, 7.474], [4.654, 4.676, 7.134], [2.7, 3.944, 3.912], [3.062, 2.105, 7.603], [8.176, 11.242, 9.951], [10.192, 2.228, 8.087], [2.341, 9.829, 6.565], [8.859, 11.025, 1.536], [5.569, 11.753, 1.659], [7.481, 0.945, 1.023], [1.179, 2.6, 9.795], [5.276, 9.309, 4.727], [4.087, 2.924, 5.626], [2.27, 3.707, 11.535], [11.786, 8.156, 4.83], [1.372, 9.041, 11.582], [11.331, 0.223, 8.824], [4.953, 3.585, 9.199], [7.937, 2.757, 7.516], [9.548, 1.344, 4.041], [11.182, 9.095, 10.643], [3.138, 7.926, 7.757], [7.919, 8.697, 0.902], [10.914, 8.26, 8.331], [4.53, 6.982, 11.051], [1.18, 5.241, 0.996], [10.83, 3.095, 10.129], [11.393, 3.135, 6.192], [10.188, 5.83, 6.342], [8.557, 11.207, 3.813], [6.886, 1.085, 10.695], [6.038, 9.419, 6.932], [2.967, 8.427, 9.991], [9.433, 7.861, 2.579], [2.71, 5.885, 6.695], [7.844, 4.201, 11.539], [8.991, 8.321, 6.63], [1.596, 0.207, 9.572], [10.754, 2.201, 2.118], [6.181, 11.237, 3.825], [7.828, 5.58, 3.066], [7.168, 3.149, 9.623], [6.81, 2.722, 2.617], [6.637, 6.449, 1.303], [1.765, 7.863, 3.583], [5.385, 7.046, 3.991], [10.318, 5.35, 9.977], [0.123, 9.402, 6.748], [5.476, 7.425, 7.856], [8.656, 3.356, 4.816], [10.09, 7.743, 0.281], [1.323, 11.848, 3.035], [10.709, 11.254, 6.842], [5.92, 4.225, 0.864], [4.713, 0.542, 9.843], [2.868, 11.796, 7.581], [2.997, 9.668, 4.339], [4.865, 10.03, 0.294], [10.968, -0.0, 1.113], [11.49, 5.993, 8.204], [6.863, 0.834, 6.738], [11.021, 5.591, 0.181], [9.927, 3.473, 0.334], [4.302, 4.675, 11.137], [6.503, 7.453, 9.947], [10.828, 5.382, 3.905], [3.165, 6.187, 4.449], [0.447, 3.983, 2.88], [5.223, 11.461, 7.821], [7.233, 5.639, 6.036], [5.852, 1.498, 4.66], [6.81, 9.531, 10.932], [1.94, 7.496, 1.302], [3.169, 1.944, 1.801], [1.024, 4.425, 7.28], [11.401, 0.92, 5.336], [10.422, 11.323, 10.783], [3.1, 10.703, 10.802], [4.254, 7.913, 1.171], [8.366, 6.366, 10.919]]}}, "run_times": ["melt and quenches on learned NEPs in LAMMPS, and an anneal on PET-MAD-S 1.6, 6 runs (100 atoms): 3,253 to 10,333 s each on 4 vCPUs (AMD EPYC).", "r²SCAN+rVV10 relaxation in VASP, 6 runs (100 atoms): 411 to 1,949 s each on 16 vCPUs (AMD EPYC, Intel Xeon).", "r²SCAN response to a field in VASP, 4 runs (100 atoms): 2,043 to 3,547 s each on 16 vCPUs (AMD EPYC).", "r²SCAN+rVV10 force constants in VASP, 4 runs (100 atoms): 795 to 885 s each on 16 vCPUs (AMD EPYC, Intel Xeon).", "r²SCAN+rVV10 elastic constants in VASP, 6 runs (100 atoms): 764 to 2,529 s each on 16 vCPUs (AMD EPYC, Intel Xeon).", "HSE06 levels in VASP, 4 runs (100 atoms): 89 to 162 s each on 16 vCPUs (AMD EPYC, Intel Xeon).", "r²SCAN optical spectrum in VASP, 4 runs (100 atoms): 367 to 717 s each on 16 vCPUs (AMD EPYC, Intel Xeon)."]}